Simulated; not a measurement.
{"formula": "SrY2Se4", "space_group": "Pnma", "property": "spin–orbit splittings at the band edges", "method": {"name": "r²SCAN with spin–orbit coupling", "program": "dft", "known_error": "In our tests on 11 semiconductors with no atom heavier than tellurium, r²SCAN's split-off energies were typically 5% under the measured ones (in Carrier and Wei, arXiv:cond-mat/0403409), while its gaps are usually too narrow, and its spin splittings have had only one test against measurement (Sakano et al., arXiv:1205.3005)."}, "notes": ["The bands, and so the gap, were made self-consistent with spin–orbit coupling, with no atom moved.", "The crystal has an inversion, which with time reversal keeps every level twofold, so no band's spins are split.", "The remaining notes are on the crystal's structure and ground state.", "The gap in r²SCAN+rVV10 is typically 20 to 30% too narrow, by our tests."], "values": {"r²SCAN_gap_without_the_coupling_eV": 1.81, "r²SCAN_gap_with_the_coupling_eV": 1.75, "valence_top_at": "Γ", "conduction_bottom_at": "Γ", "valence_spin_splitting_meV": 0, "valence_spin_splitting_coefficient_α_eV_Å": 0, "conduction_spin_splitting_meV": 0, "conduction_spin_splitting_coefficient_α_eV_Å": 0}, "structure": {"cell": {"a": 12.524, "b": 4.127, "c": 14.901}, "sites": [["Sr", "4c", 0.2409, 0.25, 0.1648], ["Y", "4c", 0.0643, 0.25, 0.3896], ["Y", "4c", 0.0826, 0.25, 0.9017], ["Se", "4c", 0.09, 0.25, 0.5782], ["Se", "4c", 0.2939, 0.25, 0.8265], ["Se", "4c", 0.3692, 0.25, 0.5298], ["Se", "4c", 0.4747, 0.25, 0.2843]], "relaxed_in": "r²SCAN+rVV10", "starting_structure": "a calculated one from the Materials Project"}, "ground_state": {"method": "r²SCAN+rVV10", "program": "dft", "energy_above_hull_meV_per_atom": 0, "magnetic_order": "none"}, "notes_on_the_results": {"notes": ["Without the coupling, neither edge is a threefold level that lies clear of the other bands, so no split-off energy is given."]}, "run_times": {"this_property": ["r²SCAN single point (28 atoms, 12 k-points): 2.2 min on 4 vCPUs (AMD EPYC 7R43).", "r²SCAN single point (28 atoms, 60 k-points): 12 s on 16 vCPUs (AMD EPYC).", "r²SCAN single point with band energies, 2 runs (28 atoms, 12 k-points): 75 s (bands at 4 k-points) and 3.0 min (bands at 45 k-points) on 4 vCPUs (Intel Xeon).", "r²SCAN+SOC single point with band energies (28 atoms, 12 k-points, with a search for the band edges over many further k-points): 91 s on 16 vCPUs (AMD EPYC).", "Together these used 53 vCPU-minutes."]}}